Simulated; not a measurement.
{"material": "amorphous As₃₁Ge₁₆Se₅₃", "nominal_atomic_percent": {"As": 31.0, "Ge": 16.0, "Se": 53.0}, "how_its_cells_were_made": "A learned potential (a NEP) cooled 6 melts of about 100 atoms (starting temperature 1200 K) at 0.7 K/ps, under 0.3 GPa, and another, PET-MAD, annealed them. VASP, in r²SCAN+rVV10 without spin, then relaxed each glass's atoms and volume at 0 K. The melts were cooled under a load, which was chosen to bring six trial glasses near their measured densities. So fast a quench leaves more disorder than a real glass has, and the composition may really crystallise or unmix.", "cell": "Number 5 of 6. One cell's values scatter about the glass's.", "atoms_in_the_cell": {"As": 30, "Ge": 16, "Se": 52}, "structure": {"method": "A learned potential's quench, last relaxed in r²SCAN+rVV10 by our DFT code.", "cubic_cell_side_angstrom": 14.189, "positions_angstrom": {"As": [[8.22, 0.45, 2.71], [9.98, 6.49, 5.89], [11.21, 7.04, 2.4], [11.3, 6.44, 9.44], [2.33, 8.12, 13.44], [1.75, 12.47, 11.39], [12.75, 1.41, 0.47], [1.1, 1.75, 12.32], [11.46, 3.47, 1.05], [7.72, 0.62, 6.98], [12.73, 11.14, 11.83], [8.58, 8.19, 0.63], [2.0, 7.04, 3.39], [11.2, 8.54, 6.65], [8.0, 11.57, 5.8], [8.56, 2.7, 5.86], [11.27, 1.08, 7.69], [1.42, 12.76, 7.93], [8.01, 5.68, 10.63], [3.45, 10.76, 11.86], [2.29, 2.47, 0.26], [6.16, 8.74, 0.19], [2.71, 6.96, 7.46], [10.66, 4.88, 7.65], [10.58, 0.06, 12.58], [13.79, 1.54, 7.84], [4.08, 10.29, 7.46], [2.43, 14.06, 13.11], [4.33, 1.04, 11.4], [0.44, 2.15, 1.97]], "Ge": [[10.12, 10.69, 9.4], [6.49, 0.74, 14.04], [0.81, 14.16, 4.82], [8.45, 13.63, 11.34], [9.06, 9.9, 2.31], [10.89, 12.77, 0.35], [10.72, 4.25, 12.97], [3.64, 7.39, 5.18], [13.51, 6.23, 13.4], [1.47, 10.41, 4.95], [4.38, 2.51, 2.37], [6.05, 2.23, 9.99], [4.75, 5.69, 0.61], [3.96, 4.36, 5.37], [11.62, 12.97, 6.78], [12.93, 4.75, 10.15]], "Se": [[6.49, 13.02, 12.62], [3.2, 13.03, 9.47], [2.73, 13.6, 6.13], [1.62, 10.26, 7.57], [2.95, 10.33, 0.01], [11.25, 6.56, 12.88], [11.71, 5.77, 4.38], [13.43, 12.39, 5.25], [10.15, 12.24, 5.01], [5.54, 6.04, 4.88], [5.61, 1.33, 7.81], [9.27, 8.91, 8.08], [12.34, 13.46, 11.22], [12.69, 11.27, 0.02], [8.78, 11.88, 0.99], [4.64, 8.2, 8.36], [4.9, 7.73, 1.94], [5.26, 2.47, 13.12], [8.88, 6.42, 2.21], [5.74, 0.23, 2.08], [14.05, 3.91, 8.2], [0.06, 8.28, 0.09], [12.89, 7.62, 8.12], [1.37, 14.13, 2.54], [3.43, 4.69, 7.67], [6.16, 4.16, 1.68], [0.35, 8.21, 4.75], [10.83, 1.93, 5.52], [8.25, 2.71, 3.51], [6.71, 13.58, 5.17], [4.68, 2.23, 4.83], [11.15, 9.37, 3.25], [13.48, 4.81, 1.16], [2.52, 4.97, 0.13], [4.09, 9.73, 5.03], [5.85, 4.71, 10.35], [8.4, 4.33, 12.66], [11.57, 0.07, 2.1], [8.44, 4.51, 8.54], [7.38, 10.06, 4.02], [2.12, 8.87, 11.15], [2.73, 2.66, 10.69], [8.34, 1.63, 10.43], [8.67, 1.41, 0.46], [10.53, 10.15, 11.66], [12.19, 11.29, 8.37], [0.57, 5.5, 11.51], [0.01, 2.08, 5.51], [8.3, 12.2, 9.38], [1.94, 4.72, 4.07], [11.8, 2.98, 11.22], [5.61, 6.92, 12.88]]}}, "density": {"method": "The volume that VASP's r²SCAN+rVV10 gave after the learned potential's quench.", "known_error": "It was about 4% under the measured density in 32 chalcogenide glasses and films.", "g_per_cm3": 4.37}, "thermal_conductivity": {"method": "Calculated by the harmonic theory of Allen and Feldman, in r²SCAN+rVV10 without spin, by our plane-wave PAW DFT code. That relaxed the cell's atoms again at its volume, to 0.003 eV/Å, and found its force constants by perturbation theory, at 300 eV and Γ. They were interpolated to 4×4×4 wavevectors, with the long-ranged forces of the Born charges. A mode's diffusivity sums its couplings to the others by the heat flux, and we gave that sum's delta function a Gaussian's standard deviation of 0.42 meV, which is four spacings of the lower half of the modes. The modes have Bose–Einstein statistics, and the structure is frozen at every temperature. Anharmonicity, the long free paths of sound waves, any electrons' heat and a film's interfaces are left out.", "known_error": "It usually reads low, and it failed its check on changes. For about 35 chalcogenide glasses and films at room temperature, it gave a median of about 0.75 of the measured value, and 0.6 to 1.15 for eight in ten. Most bulk selenides read about 0.7, as did Ge₂Sb₂Te₅, the best-measured film, while one laboratory's films and two Te-rich glasses mostly read high. It followed the changes among bulk Ge–Ga–Se glasses, but among like tellurides it did worse than assuming none. Other temperatures are unchecked, and many such glasses soften or crystallise below 600 K.", "at_300_k_w_per_m_k": 0.144, "along_x_y_and_z_at_300_k_w_per_m_k": [0.12, 0.148, 0.163], "by_temperature_w_per_m_k": {"100 K": 0.128, "150 K": 0.137, "200 K": 0.141, "250 K": 0.142, "300 K": 0.144, "400 K": 0.145, "500 K": 0.145, "600 K": 0.146}}, "dielectric_response": {"method": "Perturbation theory in r²SCAN+rVV10 by our DFT code, on one shifted k-point, with the ions' part from the harmonic modes at Γ. One soft mode can dominate that part in a cell.", "known_error": "These weren't checked against measurements, and defect levels in a quenched cell's gap can inflate them. In 99 chalcogenide cells the electronic constant was a median 6% above that of a method in VASP, and the static one 9%. In this cell, the program warned that the k-points may be too few for this response.", "electronic_dielectric_constant": 8.16, "static_dielectric_constant": 11.5, "mean_born_charges_e": {"As": 0.97, "Ge": 2.3, "Se": -1.27}}, "run_times": ["r²SCAN+rVV10 relaxation, perturbation theory with a field and Allen–Feldman sums in our DFT code (98 atoms): 1,019 s on 16 vCPUs (AMD EPYC)."]}